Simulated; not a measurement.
{"formula": "Zr4NbTe4", "space_group": "I4/m", "property": "electric field gradients and quadrupole couplings", "method": {"name": "r²SCAN", "program": "dft", "known_error": "In our tests on 74 crystals, 83 quadrupole couplings of various elements lay typically 10% from the measured ones, and within 25% four times in five, though small ones can be far off."}, "notes": ["The gradients are for atoms at rest. Vzz is the tensor's principal value of largest size. A coupling is the size of eQVzz/h, for the isotope's tabulated quadrupole moment Q (Stone, IAEA, INDC(NDS)-0833, 2021).", "Spin–orbit coupling is left out, which can move the gradients at and beside Te. In our tests it moved some heavy elements' by next to nothing, and Bi's in Bi₂Se₃ by over half."], "caution": "Some of these results are doubtful; see the notes after them.", "structure": {"cell": {"a": 10.719, "c": 3.898}, "sites": [["Zr", "8h", 0.3145, 0.377, 0], ["Nb", "2a", 0, 0, 0], ["Te", "8h", 0.0561, 0.2803, 0]], "relaxed_in": "r²SCAN", "starting_structure": "a calculated one, made by putting other elements into a structure from the Materials Project or the Crystallography Open Database and relaxing it with the learned potential PET-OMat"}, "values": {"sites": {"Zr": {"Vzz_1e21_V_per_m2": -4.46, "asymmetry": 0.07, "isotope": "91Zr", "quadrupole_coupling_size_MHz": 19.0, "highest_NQR_line_MHz": 5.68}, "Nb": {"Vzz_1e21_V_per_m2": -10.4, "asymmetry": 0.0, "Vzz_axis": "along c", "isotope": "93Nb", "quadrupole_coupling_size_MHz": 80.8, "highest_NQR_line_MHz": 13.5}, "Te": {"Vzz_1e21_V_per_m2": 11.2, "asymmetry": 0.02}}}, "ground_state": {"method": "r²SCAN", "program": "dft", "energy_above_hull_meV_per_atom": 0, "magnetic_order": "none"}, "notes_on_the_results": {"notes": ["By Löwdin's projections, Nb's d orbitals hold 4.49 electrons, and dxy + dx²−y² − (dxz + dyz)/2 − dz² is −0.09, with z along the axis of Vzz. These counts move charge from anions to cations, so they compare only between sites with like neighbours, and to about 0.03 electron. A positive imbalance makes Vzz more positive, but uneven p orbitals, which aren't counted, often outweigh it.", "At Zr and Te, a coarser mesh of k-points may change the gradient by up to a quarter, or by 0.04 × 10²¹ V/m² where it is small."]}, "run_times": {"this_property": ["r²SCAN single point with electric field gradients, 2 runs (9 atoms): 13 s (1,029 k-points) and 21 s (2,187 k-points) on 16 vCPUs (AMD EPYC).", "r²SCAN single point (9 atoms, 648 k-points): 13 s on 16 vCPUs (AMD EPYC).", "Together these used 13 vCPU-minutes."]}}